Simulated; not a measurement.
{"formula": "LuN", "space_group": "Fm-3m", "property": "relaxed structure and ground state", "method": {"name": "LAK", "program": "VASP 6.6.1", "in_general": "The crystal is relaxed with density functional theory in VASP, a plane-wave PAW code, using LAK, a meta-GGA functional, with spin. DFT starts from a learned potential's guess (PET-MAD or PET-OMat) where that lies near the starting structure, and from the starting structure too where the guess goes far. A few collinear magnetic orders are tried wherever a moment survives, and the relaxation keeps the starting symmetry unless such an order lowers it. All this is at 0 K, for perfectly ordered crystals, without zero-point energy, spin–orbit coupling, a Hubbard U or long-range dispersion forces. VASP gives the energies, forces and stresses, and our own optimiser moves the atoms and the cell, with the stress corrected for the finite cutoff."}, "structure": {"cell": {"a": 4.787}, "sites": [["Lu", "4a", 0, 0, 0], ["N", "4b", 0.5, 0.5, 0.5]], "relaxed_in": "LAK", "starting_structure": "a measured one from the Crystallography Open Database", "before_relaxation": {"space_group": "Fm-3m", "cell": {"a": 4.766}, "sites": [["Lu", "4a", 0, 0, 0], ["N", "4b", 0.5, 0.5, 0.5]]}}, "values": {"volume_Å3_per_atom": 13.71, "density_g_per_cm3": 11.44, "formation_energy_eV_per_atom": -1.903, "band_gap_eV": 0.54, "least_direct_gap_eV": 1.23, "magnetic_order": "none"}, "measured": ["Measured at an unlisted temperature: a = 4.766 Å (Wyckoff, Crystal Structures, volume 1, 1963; COD 9008670). The relaxed volume is 1.3% larger."], "notes_on_the_results": {"notes": ["Relaxed LuN: space group Fm-3m, 2 atoms in the primitive cell, 13.71 Å³ per atom, 11.44 g/cm³", "Neighbours: Lu has 6 N at 2.39 Å and 12 Lu at 3.38 Å [LuN₆ octahedron]. N has 6 Lu at 2.39 Å.", "Formation energy: −1.903 eV per atom, from hcp Lu (space group P6_3/mmc, ferromagnetic in LAK, unlike the real metal) and N₂ molecules.", "Magnetism: no moments survive from a start with parallel spins.", "Band gap (LAK): 0.54 eV, indirect, from Γ to X. The least direct gap is 1.23 eV, at X."]}, "run_times": {"this_calculation": ["VASP, LAK single point, 3 runs (2 atoms): from 33 s (6×6×6 k-mesh, spin-polarised, light settings) to 48 s (12×12×12 k-mesh) on 4 vCPUs, summing to 2.0 min.", "The learned potential PET-OMat, finite-difference Hessian to precondition DFT's relaxation (2 atoms): 8 s on 4 vCPUs (Intel Xeon).", "VASP, LAK relaxation (2 atoms, 7×7×7 k-mesh, 3 steps): 84 s on 4 vCPUs (AMD EPYC).", "VASP, LAK single point with band energies (2 atoms, 9×9×9 k-mesh, bands at 151 k-points): 97 s on 4 vCPUs (AMD EPYC).", "Together these used 21 vCPU-minutes."]}}